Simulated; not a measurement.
{"fragment": "Ru(cyclo[CCH2CH2CHCHCH2CH2CH])", "formula": "RuC8H11", "face": "Ru(0001)", "about": "Part of a network of reactions for the thermal atomic layer deposition of Ru on itself. The slab was cut from the crystal at rev-vdW-DF2's lattice (a = 2.711, c = 4.276 Å), and is 6.4 Å thick, with its lowest 50% of atoms held. In rev-vdW-DF2's tests of this slab with Cl, CO and an adatom, a finer k-mesh than the energies' moved an energy of adsorption by up to 0.01 eV (0.5%), a wider cell (where the site was the same) by 0.01 eV (0.6%), and more held layers by 0.07 eV (3.3%), where the percentages are of those energies' mean size.", "method": "Plane-wave PAW DFT. rev-vdW-DF2 made the structures and vibrations, from starts that learned potentials proposed, and r²SCAN+rVV10, optB88-vdW and RPBE are single points on those structures. optB88-vdW is close kin to rev-vdW-DF2, so their agreement shows little, and RPBE has no dispersion, so it binds large fragments too weakly. A star marks what is adsorbed. Each fragment is alone in its cell on a clean face, where a film that grows is crowded and rough. Energies are electronic, with no zero-point energy unless they say so. The slab is Ru64, with its lowest 32 atoms held, in a cell of 1.02 nm² by 25 Å, with a dipole correction. Its k-mesh is 2×2 shifted for structures and 3×3 shifted for energies, which are extrapolated from a Gaussian smearing of 0.2 eV. Each energy had a search for lower electronic states. rev-vdW-DF2's also tested for a magnet, and the other methods have spin only where it found one. Free molecules and solids were relaxed in rev-vdW-DF2 too, in cells and meshes of their own, and each method has one cutoff for them and the slab. Atoms count as bonded within 1.22 times the sum of their covalent radii plus 0.1 Å, and hollows of different stacking aren't told apart. Wavenumbers are with the slab held still, so by the reduced mass the stretch of a bond to one of its atoms is too low, by up to about half where that atom is much the lighter.", "search": "The learned potential PET-MAD relaxed 112 starts, which were made by docking it at random sites. It then tried 96 changes to the lowest. Another learned potential relaxed 144 more starts. DFT relaxed 5 of the proposed structures.", "known_errors": ["Against 9 binding energies of H, O and small molecules on Ru, Rh and Ir, derived from measurements, the mean absolute error was 0.33 eV (29% of the mean size) in rev-vdW-DF2, 0.49 (43%) in r²SCAN+rVV10, 0.33 (29%) in optB88-vdW and 0.29 (25%) in RPBE. In rev-vdW-DF2, all of them were too strong. RPBE's error is mostly that of NH₃ and two alkanes, which it binds too weakly or not at all. In rev-vdW-DF2, 7 differences between them of over 0.2 eV (0.61 on average) were 25% off, and 100% had the right sign. So rev-vdW-DF2 missed our pass mark (0.2 eV and 25%, with differences under 50% off and 85% right in sign). Trends between faces are barely tested. No measured case had a halogen, a precursor or a large ligand, or was on Mo or a compound.", "In all 26 whole reactions that were checked against tabulated enthalpies (of metal halides, carbonyls and RuO₄), all four methods put the way from the gaseous precursor to the film too far uphill, by a mean 1.6 to 1.9 eV a molecule (47% to 57% of the mean size). Their spread doesn't show this error, and how it's shared among the steps is unknown.", "A random 75 early fragments were searched again, about three times as hard and from another seed. In rev-vdW-DF2 that found a state over 0.1 eV lower (3% of a mean formation energy) in 6 of them, by at most 0.8 eV. The larger ones among them had had about 50 to 65 starts on PET-MAD, where later ones have 112."], "first_starts_that_became_something_else_on_PET-MAD": {"Ru([C]1[CH2][CH2][CH]2[CH][CH2][CH2][CH]12)*": 2, "Ru([CH]1[CH2][CH2][CH]2[CH][CH2][CH2][C]12)*": 1, "RuH(cyclo[CCH2CHCHCHCH2CH2CH])*": 1, "Ru([CH]1[CH2][CH2][CH][CH]2[CH2][CH2][C]12)*": 1, "others": 6}, "formation_energy_eV": {"reaction": "Ru(solid) + 8 CH4(g) → Ru(cyclo[CCH2CH2CHCHCH2CH2CH])* + 10.5 H2(g)", "rev-vdW-DF2": 7.43, "r²SCAN+rVV10": 8.17, "optB88-vdW": 7.44, "RPBE": 10.17, "range": "2.74 eV, 33% of their mean size (0.74 eV without RPBE)", "signs": "agree"}, "in_rev-vdW-DF2": {"bonded": "Ru to 3 Ru; C to 1 Ru; C to 2 Ru; H to 1 Ru", "bonds_to_the_slab_Å": {"Ru1–Ru(s)": [2.4, 2.52, 2.56], "C2–Ru(s)": [2.08], "C3–Ru(s)": [2.18, 2.51], "H4–Ru(s)": [1.99]}, "own_bonds_Å": {"Ru1–C2": 2.01, "C2–C3": 1.49, "C3–H4": 1.17, "C3–C5": 1.54, "C5–C8": 1.54, "Ru1–C11": 2.26, "C8–C11": 1.51, "Ru1–C13": 2.21, "C11–C13": 1.41, "C13–C15": 1.52, "C2–C18": 1.52, "C15–C18": 1.56}, "bader_charge_e": -0.22, "bader_charges_e": {"Ru1": 0.3, "C2": -0.27, "C3": -0.2, "C5": 0.05, "C8": 0.04, "C11": -0.1, "C13": -0.13, "C15": 0.05, "C18": 0.03}, "work_function_eV": {"clean": 5.3, "with_it": 4.16}, "d_band_centre_of_the_bonded_atoms_when_clean_eV": -1.46, "largest_move_of_a_slab_atom_Å": 0.14, "wavenumbers_cm-1": "66 71 93 128 147 169 190 207 226 281 304 319 361 392 463 519 549 647 650 708 764 785 821 840 855 905 941 950 956 985 1029 1060 1089 1144 1151 1170 1186 1210 1252 1259 1281 1318 1324 1355 1384 1414 1422 1448 1465 2196 2853 2890 2894 2914 2947 2953 2957 2990 3003 3021", "poses_and_their_eV_above_it_on_the_structures_mesh": [["Ru to 3 Ru; C to 1 Ru; C to 2 Ru; H to 1 Ru", 0.0], ["Ru to 3 Ru; C to 1 Ru; H to 1 Ru", 0.12], ["Ru to 3 Ru; C to 1 Ru", 0.19], ["Ru to 3 Ru; C to 1 Ru; C to 2 Ru; H to 1 Ru", 0.28]], "structure_Å": "Ru1 0.00 0.00 1.89; C2 -0.34 1.97 2.04; C3 -1.75 2.44 1.93; H4 -1.72 3.61 1.93; C5 -2.66 2.11 3.13; H6 -3.68 2.48 2.93; H7 -2.30 2.67 4.01; C8 -2.74 0.61 3.45; H9 -3.35 0.12 2.67; H10 -3.32 0.50 4.39; C11 -1.47 -0.20 3.60; H12 -1.66 -1.28 3.62; C13 -0.22 0.21 4.09; H14 0.44 -0.59 4.46; C15 0.18 1.63 4.46; H16 1.07 1.60 5.12; H17 -0.62 2.11 5.04; C18 0.52 2.48 3.19; H19 1.59 2.36 2.95; H20 0.34 3.56 3.37; Ru(s) -1.35 -0.75 0.05; Ru(s) 1.56 -0.72 0.05; Ru(s) 0.16 1.75 0.03; Ru(s) -2.59 1.70 0.06; Ru(s) -1.27 4.01 0.03"}, "run_times": ["a search for a fragment's poses with the learned potential PET-MAD (84 atoms): 966 s on 16 vCPUs (Intel Xeon).", "relaxations with a learned potential, and not DFT (84 atoms): 34 s on one shared H100.", "rev-vdW-DF2 relaxation of a slab, 6 runs (64 to 84 atoms): 29 to 1,152 s each on 16 vCPUs (AMD EPYC, Intel Xeon).", "rev-vdW-DF2 single point on a slab, with a search for lower electronic states, 3 runs (64 to 84 atoms): 18 to 596 s each on 16 vCPUs (AMD EPYC, Intel Xeon).", "r²SCAN+rVV10 single point on a slab, with a search for lower electronic states, 2 runs (64 to 84 atoms): 115 to 130 s each on 16 vCPUs (AMD EPYC).", "optB88-vdW single point on a slab, with a search for lower electronic states, 2 runs (64 to 84 atoms): 35 to 96 s each on 16 vCPUs (AMD EPYC, Intel Xeon).", "RPBE single point on a slab, with a search for lower electronic states, 2 runs (64 to 84 atoms): 31 to 47 s each on 16 vCPUs (AMD EPYC, Intel Xeon).", "rev-vdW-DF2 force constants of an adsorbate by finite differences in the DFT code, 4 runs (84 atoms): 437 to 1,039 s each on 16 vCPUs (AMD EPYC, Intel Xeon)."]}